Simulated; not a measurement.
{"formula": "Fr4Np3Si4O17", "space_group": "C2/m", "property": "Bader charges", "method": {"name": "r²SCAN+U (U = 1 eV on Np), with Bader's analysis of the density", "program": "our DFT code", "known_error": "In our tests on over 100 crystals, our DFT code's and VASP's mean charges of an element differed by 0.01 e in the median, and by about 0.3 e at most, in perchlorates, where our DFT code's match a calculation with all the electrons."}, "notes": ["Sites are numbered by element in the order of the structure's list, and are given only where an element's atoms differ by 0.05 e or more.", "A Bader charge is not an oxidation state: in a salt it's usually smaller, and in an alloy it also counts how the atoms share the space.", "Our own script averages the atoms' charges, and gives any maximum of the density on a bond between two like atoms of a non-metal or metalloid to those atoms.", "The values leave out spin–orbit coupling.", "The remaining notes are on the crystal's structure and ground state.", "Nearly all the compounds of Fr from which the hull is built are copies of like elements' compounds, so a missing competing phase is likelier than usual.", "The ground state's moments on neptunium are the spins alone, without the orbital moments that spin–orbit coupling brings. The real moments on neptunium, and their order, may be quite different, or they may vanish.", "r²SCAN+U can choose the wrong magnetic order, or give one to a crystal that really has none."], "caution": "The crystal's structure or ground state is in some doubt; see the notes after the results.", "values": {"mean_charges_e": {"Fr": 0.9, "Np": 2.76, "Si": 3.31, "O": -1.48}, "charges_of_unlike_sites_e": {"O1": -1.15, "O2": -1.11, "O3": -1.71, "O4": -1.53, "O5": -1.53, "O6": -1.53}, "mean_basin_volumes_Å3": {"Fr": 39.0, "Np": 15.9, "Si": 2.8, "O": 16.9}}, "structure": {"cell": {"a": 11.59, "b": 7.607, "c": 11.909, "beta": 106.33}, "sites": [["Fr", "4i", 0.3207, 0, 0.4805], ["Fr", "4i", 0.3516, 0, 0.0785], ["Np", "2a", 0, 0, 0], ["Np", "4i", 0.0502, 0, 0.6856], ["Si", "8j", 0.1591, 0.2948, 0.2331], ["O", "2c", 0, 0, 0.5], ["O", "4i", 0.0884, 0, 0.8781], ["O", "4i", 0.3874, 0, 0.7838], ["O", "8j", 0.0899, 0.2012, 0.319], ["O", "8j", 0.1234, 0.2033, 0.1052], ["O", "8j", 0.1963, 0.2002, 0.7052]], "relaxed_in": "r²SCAN+U (U = 1 eV on Np)", "starting_structure": "a guess, made by putting other elements into another crystal's structure, with its cell estimated from like compounds, by learned potentials and a fit to DFT's volumes"}, "ground_state": {"method": "r²SCAN+U", "program": "our DFT code", "energy_above_hull_meV_per_atom": 0, "magnetic_order": "ferrimagnetic", "kind_of_order_is_decided_in_this_method": false}, "notes_on_the_results": {"notes": ["The remaining notes are on the crystal's structure and ground state.", "The magnetic order is undecided, since the lowest states are too close to rank with confidence.", "An order of the f orbitals strains the crystal by up to 0.2% and shifts atoms by up to 0.04 Å, which is averaged out in the structure that is given."]}, "run_times": {"this_property": ["Our DFT code, r²SCAN+U single point with Bader charges (28 atoms, 96 k-points, spin-polarised): 5.9 min on 16 vCPUs (Intel Xeon)."]}}